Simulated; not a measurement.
{"subject": "A step of wet etching: the Si–H bond of SiH(SiH₃)F–H, attacked in water by HO₂⁻, as an oxidant, with 3 further water molecules", "context": "The cluster is a free molecule that stands for one site of silicon, with no lattice to hold it. The etchant is met in the SC-1 clean. Clusters and etchants are crossed systematically, so this needn't be a workable etch, and one step's rate isn't a film's etch rate.", "cluster_smiles": "F[SiH:1]([SiH3])[H:2]", "etchant_smiles": "[O-:3][OH:4]", "numbered_atoms": "1 is the centre, 2 leaves it, and 3 or an atom like it attacks, and parts from 4. Protons on N, O, S and halogens are free to move, so the names are of the starting forms.", "total_charge": -1, "method": {"search": "A learned potential (OrbMol-v2), with a correction for the solvent that we fitted to DFT, searched at random for the complexes, intermediates and saddles, with protons passing directly or by way of the other molecules. It kept only paths on which the named etchant breaks the named bond, though a water may bind the centre too, and which leave the cluster's other bonds whole. So an attack by another of the molecules, on another bond or on a capping group may be faster. Most of that search ran on a quicker network that we taught to copy the potential, which then refined the lowest. All structures are closed shells, so no path by way of radicals, or of the solid's own electrons and holes, was searched.", "structures_and_vibrations": "B3LYP-D4 in PySCF, in a C-PCM continuum of water with SMD's radii (but at least 2 Å for metals), then converged the lowest candidates, followed each saddle downhill to both its ends by relaxations in short steps, and gave the vibrations, by differences of its forces. Its basis is def2-SVP on H to F, and def2-TZVP on heavier atoms without the main groups' f functions, with diffuse functions on N, chalcogens and halogens. Every structure, vibration and energy here is from DFT or beyond. ", "energies": "Final energies are single points by PySCF, in the def2-TZVPD basis with density fitting, in SMD's continuum of water at 25 °C, with SMD18's radii for Br and I and at least 2 Å for each metal. Elements past Kr have def2's scalar-relativistic core potentials, and there is no other relativity, no spin–orbit coupling and no counterpoise correction. The second continuum is C-PCM, with 1.2 times the van der Waals radii (1.32 Å for H, and at least 2.4 Å for metals) and no surface tensions. The values in a vacuum are on the same structures. There most ions with two or more negative charges don't bind their last electrons, which only the basis holds in. CCSD(T) is a composite estimate of its basis limit in a vacuum, with ωB97M-V's solvation energy added: Hartree–Fock in quadruple zeta, MP2's correlation extrapolated from triple and quadruple zeta (both by PySCF), and Psi4's DLPNO-CCSD(T) less its local MP2 in triple zeta, with its normal cut-offs, but for a tight one on pairs and looser ones on triples. The bases are jun-cc-pV(n+d)Z for H, B to F and Al to Cl, cc-pwCVnZ for the d block, and aug-cc-pwCVnZ less its highest diffuse shell for the heavier p block, with core potentials from Cu on. The d block's outer cores and the heavier p block's d shells are correlated, and other cores are frozen. On 14 small reactions of ours, the local approximation was 0.014 eV (0.6% of their mean size) from canonical CCSD(T) on average, and at most 0.04 eV (3%), and bound every complex a little too weakly.", "charges_and_bond_orders": "Charges, Wiberg's bond orders (both in intrinsic atomic orbitals) and frontier levels are ωB97M-V's in SMD. Atoms are numbered by their lines in that point's own structure, and angles are in degrees.", "free_energies": "A free energy adds to each method's energy the zero-point and thermal terms of a rigid rotor and harmonic oscillator, with Grimme's free-rotor entropy for soft modes, at 1 mol/L. Each state is the lowest arrangement that was found for it, with no symmetry number or entropy of conformers, so values are for one bond. Changes of conformer and of hydrogen bonds, the moves of protons away from an intermediate's centre or within the reactants' and products' complexes, and a metal's uptake of water are all taken to be fast.", "barriers_and_rates": "The barrier is the largest rise in free energy along the path, from the separate reactants, their complex, or any intermediate that is reached before that rise's top. B3LYP-D4, with estimated thermal terms, judges which minima off the path are so reached. But where such a minimum seemed deep enough to raise the barrier, and its way in lay within about 30 kJ/mol of that top, ωB97M-V at 25 °C settles it for all methods. Every method's barrier is along the path that is lowest by ωB97M-V, which needn't be its own lowest. Rates are Eyring's, with no tunnelling or recrossing. The continuum is that of pure water at 25 °C at every temperature, which is a rough stand-in for a hot or concentrated bath, and its own entropy is counted in the energy. Bringing molecules together costs a gas's entropy here, so a barrier from the separate reactants probably grows too fast with temperature, by roughly 15 kJ/mol in 100 K, and these rates give no reliable activation energy."}, "known_errors": "These calculations missed their check against measurements, in every method. On 31 measured rates of molecules in water, ωB97M-V's barriers are 13 kJ/mol (17%) off on average, which is over a hundredfold in rate. It orders 49 of 53 clearly different pairs of molecules' rates rightly, but its differences are about as far off as the measured ones are large. Against 19 etch rates of Si, Ge and their compounds, each taken as one site's barrier, it's 27 kJ/mol (30%) off, and orders only 16 of 21 clear pairs rightly, so it doesn't predict selectivities. Its 22 activation energies are 30 kJ/mol (51%) too low on average. No molecule tested an oxidation, fluoride's attack on Si, or any bond of Si or Ge but Si–O, and nothing tested HfO₂, ZrO₂, a low-k film or any III–V compound but AlN. For Si–Si and Si–H bonds, ωB97M-V's barriers are 4 kJ/mol (5%) off on average against five etch rates of silicon, in baths with no oxidant. In our oxidations by peroxides, ωB97M-V is on average 14 kJ/mol (about 12% of the barrier) above CCSD(T) at 100 highest saddles whose O–O is over 1.7 Å, by up to 49, but on average level with it at 292 shorter ones. So a barrier with a long O–O is probably too high, and its choice between two mechanisms with unlike O–O lengths is unreliable. The products' complex is the lowest oxidised form that was found, which may lie further steps beyond the last saddle. In our own tests, three new searches in place of the one, with an earlier and less thorough way of following them up, moved 102 barriers by 4 kJ/mol (6%) on average, 13 of them by over 10, and by at most 26. Converging and vibrating the structures again in a triple-zeta basis on every atom moved 21 smaller cases' barriers by 1.2 kJ/mol (1.4%) on average, and by at most 4. The forces leave out the grid's response. Adding it, on a finer grid, moved 34 structures' free energies by 0.3 kJ/mol on average (0.4% of a typical barrier), and by at most 3.", "separate_reactants": {"about": "The zero of every level is the cluster alone at 1 mol/L, and the etchant together with its waters at 1 mol/L, each in the continuum. The etchant's waters are arranged as in a further search, for forms with fewer hydrogen bonds, whose softer vibrations lower the free energy. ", "cluster": {"centre": "Si2", "centre's_charge": 0.93, "centre's_neighbours": [{"atoms": "Si2–H4", "group": "H, which leaves", "length_ang": 1.483, "bond_order": 0.92, "charge": -0.16}, {"atoms": "Si2–F1", "group": "F", "length_ang": 1.64, "bond_order": 0.6, "charge": -0.6, "hydrogen_bonds_accepted": 0, "angle_from_the_leaving_atom": 106}, {"atoms": "Si2–Si3", "group": "SiH₃", "length_ang": 2.348, "bond_order": 0.98, "charge": 0.37, "angle_from_the_leaving_atom": 113}, {"atoms": "Si2–H5", "group": "H", "length_ang": 1.483, "bond_order": 0.92, "charge": -0.16, "angle_from_the_leaving_atom": 110}], "highest_filled_eV": -10.294, "lowest_empty_eV": 0.876}, "etchant_with_its_waters": {"molecules": "HO₂⁻ + 3 H₂O", "highest_filled_eV": -8.871, "imaginary_modes_counted_as_real_per_cm": ["54i"]}}, "mechanism": "oxidation in several steps", "lowest_path_found": [{"point": "held point 1", "what": "No lower saddle was found for this part, in which Si2–O5 forms. In its place this is the structure relaxed with H4–O5 held apart, from which DFT falls to this part's other end when it's let go. But that descent doesn't close the held bond, and stops with those atoms still 2.40 Å apart.", "force_left_on_that_bond_eV_per_ang": 0.09, "free_energy_at_25_C_kJ_per_mol": {"ωB97M-V": 33.2, "PBE0-D3(BJ)": 36.0, "r²SCAN-D4": 30.2, "LC-ωPBE-D3(BJ)": 40.2, "CCSD(T)": 38.5, "ωB97M-V in C-PCM": 29.6}, "energy_without_thermal_terms_by_ωB97M-V_kJ_per_mol": -31.1, "centre": "Si2", "centre's_charge": 0.91, "centre's_neighbours": [{"atoms": "Si2–H4", "group": "H, which leaves", "length_ang": 1.483, "bond_order": 0.92, "charge": -0.17}, {"atoms": "Si2–F1", "group": "F", "length_ang": 1.644, "bond_order": 0.59, "charge": -0.6, "hydrogen_bonds_accepted": 0, "angle_from_the_leaving_atom": 109}, {"atoms": "Si2–Si3", "group": "SiH₃", "length_ang": 2.335, "bond_order": 0.97, "charge": 0.39, "angle_from_the_leaving_atom": 116}, {"atoms": "Si2–H10", "group": "H", "length_ang": 1.492, "bond_order": 0.89, "charge": -0.19, "angle_from_the_leaving_atom": 107}], "other_changing_bonds": [{"atoms": "H4–O5", "length_ang": 2.967, "bond_order": 0}]}, {"point": "intermediate 1", "what": "an adduct", "molecules": "Si₂H₆O₂F⁻ + 3 H₂O", "free_energy_at_25_C_kJ_per_mol": {"ωB97M-V": -20.1, "PBE0-D3(BJ)": -16.4, "r²SCAN-D4": -19.4, "LC-ωPBE-D3(BJ)": -14.1, "CCSD(T)": -13.1, "ωB97M-V in C-PCM": -29.3}, "energy_without_thermal_terms_by_ωB97M-V_kJ_per_mol": -92.7, "centre": "Si2", "centre's_charge": 0.94, "centre's_neighbours": [{"atoms": "Si2–H4", "group": "H, which leaves", "length_ang": 1.493, "bond_order": 0.89, "charge": -0.21}, {"atoms": "Si2–F1", "group": "F", "length_ang": 1.777, "bond_order": 0.41, "charge": -0.69, "hydrogen_bonds_accepted": 0, "angle_from_the_leaving_atom": 91}, {"atoms": "Si2–Si3", "group": "SiH₃", "length_ang": 2.362, "bond_order": 0.93, "charge": 0.29, "angle_from_the_leaving_atom": 118}, {"atoms": "Si2–O5", "group": "O(O)", "length_ang": 1.846, "bond_order": 0.47, "charge": -0.55, "hydrogen_bonds_accepted": 1, "angle_from_the_leaving_atom": 92}, {"atoms": "Si2–H10", "group": "H", "length_ang": 1.495, "bond_order": 0.87, "charge": -0.21, "angle_from_the_leaving_atom": 121}]}, {"point": "saddle 1", "what": "Between the two ends of its descents, H4–O9 forms, Si2–H4 breaks, O5–O6 breaks and H19 moves from O9 to O6.", "unstable_mode_per_cm": "718i", "that_mode_mostly_changes": ["H4–O9", "O5–O6"], "free_energy_at_25_C_kJ_per_mol": {"ωB97M-V": 52.2, "PBE0-D3(BJ)": 33.0, "r²SCAN-D4": -1.5, "LC-ωPBE-D3(BJ)": 76.2, "CCSD(T)": 36.2, "ωB97M-V in C-PCM": 48.8}, "energy_without_thermal_terms_by_ωB97M-V_kJ_per_mol": -13.6, "centre": "Si2", "centre's_charge": 1.05, "centre's_neighbours": [{"atoms": "Si2–H4", "group": "H, which leaves", "length_ang": 1.618, "bond_order": 0.52, "charge": -0.14}, {"atoms": "Si2–F1", "group": "F", "length_ang": 1.715, "bond_order": 0.46, "charge": -0.61, "hydrogen_bonds_accepted": 2, "angle_from_the_leaving_atom": 158}, {"atoms": "Si2–Si3", "group": "SiH₃", "length_ang": 2.353, "bond_order": 0.93, "charge": 0.3, "angle_from_the_leaving_atom": 93}, {"atoms": "Si2–O5", "group": "O(O)", "length_ang": 1.694, "bond_order": 0.68, "charge": -0.6, "hydrogen_bonds_accepted": 0, "angle_from_the_leaving_atom": 61}, {"atoms": "Si2–H10", "group": "H", "length_ang": 1.489, "bond_order": 0.86, "charge": -0.21, "angle_from_the_leaving_atom": 96}], "other_changing_bonds": [{"atoms": "H4–O9", "length_ang": 4.536, "bond_order": 0}, {"atoms": "O5–O6", "length_ang": 1.751, "bond_order": 0.66}]}, {"point": "the products' complex", "molecules": "Si₂H₄OF⁻ + 4 H₂O", "free_energy_at_25_C_kJ_per_mol": {"ωB97M-V": -441.6, "PBE0-D3(BJ)": -437.1, "r²SCAN-D4": -442.8, "LC-ωPBE-D3(BJ)": -437.5, "CCSD(T)": -452.1, "ωB97M-V in C-PCM": -445.7}, "energy_without_thermal_terms_by_ωB97M-V_kJ_per_mol": -517.6, "centre": "Si2", "centre's_charge": 1.28, "centre's_neighbours": [{"atoms": "Si2–H4", "group": "H(O), which leaves", "length_ang": 4.071, "bond_order": 0, "charge": 0.4}, {"atoms": "Si2–F1", "group": "F", "length_ang": 1.654, "bond_order": 0.56, "charge": -0.61, "hydrogen_bonds_accepted": 0}, {"atoms": "Si2–Si3", "group": "SiH₃", "length_ang": 2.358, "bond_order": 0.91, "charge": 0.28}, {"atoms": "Si2–O5", "group": "O", "length_ang": 1.59, "bond_order": 0.97, "charge": -1.04, "hydrogen_bonds_accepted": 3}, {"atoms": "Si2–H10", "group": "H", "length_ang": 1.493, "bond_order": 0.84, "charge": -0.23}]}], "barrier": {"at_25_C_kJ_per_mol": {"ωB97M-V": 72.3, "PBE0-D3(BJ)": 49.4, "r²SCAN-D4": 30.2, "LC-ωPBE-D3(BJ)": 90.4, "CCSD(T)": 49.3, "ωB97M-V in C-PCM": 78.1}, "range_over_the_methods_kJ_per_mol": 60.2, "that_range_as_percent_of_ωB97M-V's_barrier": 83, "by_ωB97M-V_it_runs": "from intermediate 1 to saddle 1", "its_parts_by_ωB97M-V_kJ_per_mol": {"energy_in_a_vacuum": 65.6, "the_continuum": 13.5, "zero_point_energy": -8.4, "thermal_enthalpy": -0.8, "minus_T_times_entropy": 2.5}, "the_same_rise_by_the_structures'_B3LYP-D4_kJ_per_mol": 51.2}, "rates": [{"celsius": 25, "barrier_by_ωB97M-V_kJ_per_mol": 72.3, "log10_of_the_rate_per_second_with_1_mol_per_L_of_etchant": {"ωB97M-V": 0.1, "PBE0-D3(BJ)": 4.1, "r²SCAN-D4": 7.5, "LC-ωPBE-D3(BJ)": -3.0, "CCSD(T)": 4.2, "ωB97M-V in C-PCM": -0.9}, "log10_of_the_dilute_rate_constant_from_the_separate_reactants_by_ωB97M-V_L_per_mol_s": 3.6}, {"celsius": 80, "barrier_by_ωB97M-V_kJ_per_mol": 72.7, "log10_of_the_rate_per_second_with_1_mol_per_L_of_etchant": {"ωB97M-V": 2.1, "PBE0-D3(BJ)": 5.5, "r²SCAN-D4": 6.8, "LC-ωPBE-D3(BJ)": -0.6, "CCSD(T)": 5.5, "ωB97M-V in C-PCM": 1.3}}], "no_reactants'_complex": "By ωB97M-V at 25 °C, the lowest that was found lies above both the separate reactants and a saddle or held point that leads on from it, so it's left out, and the path starts from the separate reactants.", "net_reaction": {"about": "That bond's reaction with the neutral reagent, between separate molecules in the continuum with no explicit water, each at 1 mol/L but for water, which is pure. The path's own products may differ from these, as by taking up water. Against eight measured equilibria, ωB97M-V's net reactions are 28 kJ/mol (109%) too favourable for the four in which HF replaces a borate's OH, and 6 (47%) off on average for the rest.", "smiles": "F[SiH2][SiH3] + OO >> O + O[SiH](F)[SiH3]", "free_energy_at_25_C_kJ_per_mol": {"ωB97M-V": -438.5, "PBE0-D3(BJ)": -432.0, "r²SCAN-D4": -435.6, "LC-ωPBE-D3(BJ)": -438.8, "CCSD(T)": -449.8, "ωB97M-V in C-PCM": -436.0}, "energy_without_thermal_terms_by_ωB97M-V_kJ_per_mol": -456.8}, "starts_in_the_search": 8355, "series": ["Si(SiH₃)–H, with H or F on the centre, in which what changes is the number of F groups on the centre", "SiH(SiH₃)F–H with each etchant"], "structures_ang": {"the separate cluster": ["F 0.768 0.328 -2.106", "Si 0.997 -0.154 -0.556", "Si -1.007 0.138 0.632", "H 2.106 0.674 -0.023", "H 1.417 -1.574 -0.622", "H -2.090 -0.667 0.011", "H -0.794 -0.316 2.031", "H -1.397 1.571 0.634"], "held point 1": ["F -2.141 -0.822 0.446", "Si -1.128 -2.101 0.644", "Si 0.802 -1.476 1.801", "H -0.909 -2.742 -0.675", "O 0.471 -0.120 -0.526", "O 1.441 -0.668 -1.468", "O 1.423 2.176 0.208", "O -0.722 3.368 -1.160", "O -1.449 0.797 -2.040", "H -1.970 -3.042 1.439", "H 0.946 -2.336 3.019", "H 0.703 -0.081 2.297", "H 2.049 -1.693 1.022", "H 2.043 -1.167 -0.887", "H 1.076 1.252 -0.048", "H 1.375 2.201 1.175", "H 0.047 3.066 -0.626", "H -1.081 2.524 -1.517", "H -0.713 0.400 -1.465", "H -2.266 0.464 -1.639"], "intermediate 1": ["F 1.495 -1.774 3.336", "Si 0.783 -1.348 1.765", "Si -0.286 0.506 2.766", "H 0.041 -2.642 1.734", "O 0.226 -0.929 0.056", "O -1.222 -0.981 -0.049", "O -1.731 1.489 -1.053", "O -0.070 1.358 -3.220", "O 1.255 -0.870 -2.391", "H 2.147 -1.232 1.164", "H -1.449 0.090 3.609", "H 0.638 1.226 3.694", "H -0.802 1.533 1.817", "H -1.435 -0.070 -0.388", "H -1.118 1.533 -1.831", "H -1.375 2.125 -0.413", "H 0.456 0.552 -2.977", "H 0.581 2.072 -3.299", "H 0.984 -1.676 -2.855", "H 0.883 -0.959 -1.468"], "saddle 1": ["F 1.100 -1.659 -0.276", "Si 1.533 -0.703 1.081", "Si -0.531 -0.706 2.210", "H 2.063 0.595 1.888", "O 2.068 0.646 0.207", "O 1.979 0.577 -1.541", "O -2.320 0.792 -1.067", "O -1.442 -1.804 -1.542", "O -0.109 2.224 -1.745", "H 2.540 -1.655 1.625", "H -0.287 -0.648 3.680", "H -1.321 0.505 1.849", "H -1.387 -1.895 1.941", "H 1.666 -0.341 -1.635", "H -1.521 1.343 -1.275", "H -2.447 0.891 -0.112", "H -0.561 -1.820 -1.128", "H -1.770 -0.891 -1.370", "H 0.680 1.610 -1.672", "H 0.070 2.940 -1.118"], "the products' complex": ["F -0.380 -0.299 -3.007", "Si 0.741 0.049 -1.842", "Si 1.080 2.378 -1.991", "H -0.567 1.831 1.575", "O 0.215 -0.394 -0.409", "O 0.117 1.166 1.739", "O 0.648 -2.558 1.043", "O -2.386 -0.835 0.268", "O -0.981 -1.179 2.902", "H 1.935 -0.717 -2.308", "H 2.177 2.802 -1.077", "H -0.152 3.113 -1.589", "H 1.445 2.817 -3.367", "H 0.166 0.635 0.891", "H 0.193 -3.298 0.615", "H 0.517 -1.780 0.423", "H -2.218 -0.999 1.214", "H -1.475 -0.655 -0.077", "H -0.433 -1.784 2.353", "H -0.643 -0.293 2.644"]}, "run_times": ["search by a learned potential (OrbMol-v2) plus a model of solvation, 2 runs (12 to 20 atoms): 329 to 979 s each on 16 vCPUs (AMD EPYC).", "convergence of saddles, with the descents to their ends, by B3LYP-D4 in C-PCM water, in PySCF, 2 runs (20 atoms): 351 to 567 s each on 8 vCPUs (AMD EPYC, Intel Xeon).", "relaxation of the lowest candidates by B3LYP-D4 in C-PCM water, in PySCF, 3 runs (20 atoms): 155 to 348 s each on 8 vCPUs (Intel Xeon).", "vibrations by B3LYP-D4 in C-PCM water, in PySCF, 5 runs (20 atoms): 304 to 355 s each on 16 vCPUs (AMD EPYC, Intel Xeon).", "search by a learned potential (OrbMol-v2) plus a model of solvation, 4 runs (3 to 9 atoms): 10 to 238 s each on 4 vCPUs (AMD EPYC).", "relaxation of the lowest candidates by B3LYP-D4 in C-PCM water, in PySCF, 5 runs (3 to 12 atoms): 17 to 139 s each on 4 vCPUs (AMD EPYC).", "vibrations by B3LYP-D4 in C-PCM water, in PySCF, 5 runs (3 to 12 atoms): 7 to 170 s each on 4 vCPUs (AMD EPYC).", "def2-TZVPD single points in PySCF, in four functionals in SMD water, and in ωB97M-V also in C-PCM and a vacuum, 10 runs (3 to 20 atoms): 18 to 395 s each on 4 vCPUs (AMD EPYC, Intel Xeon)."]}